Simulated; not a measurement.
{"formula": "La4IrTeSe2", "space_group": "P2/m", "property": "Bader charges", "method": {"name": "r²SCAN+rVV10, with Bader's analysis of the density", "program": "our DFT code", "known_error": "In our tests on over 100 crystals, our DFT code's and VASP's mean charges of an element differed by 0.01 e in the median, and by about 0.3 e at most, in perchlorates, where our DFT code's match a calculation with all the electrons."}, "notes": ["Sites are numbered by element in the order of the structure's list, and are given only where an element's atoms differ by 0.05 e or more.", "A Bader charge is not an oxidation state: in a salt it's usually smaller, and in an alloy it also counts how the atoms share the space.", "Our own script averages the atoms' charges, and gives any maximum of the density on a bond between two like atoms of a non-metal or metalloid to those atoms.", "Electrons between the atoms, as in an electride, count as an atom's unless the density has a maximum there.", "The values leave out spin–orbit coupling."], "values": {"mean_charges_e": {"La": 1.55, "Ir": -2.07, "Te": -1.34, "Se": -1.4}, "charges_of_unlike_sites_e": {"La1": 1.61, "La2": 1.5, "Se1": -1.44, "Se2": -1.37}, "mean_basin_volumes_Å3": {"La": 23.3, "Ir": 35.8, "Te": 39.3, "Se": 34.6}}, "structure": {"cell": {"a": 7.63, "b": 4.264, "c": 7.756, "beta": 109.77}, "sites": [["La", "2m", 0.2629, 0, 0.7618], ["La", "2n", 0.2194, 0.5, 0.2112], ["Ir", "1a", 0, 0, 0], ["Te", "1f", 0, 0.5, 0.5], ["Se", "1e", 0.5, 0.5, 0], ["Se", "1g", 0.5, 0, 0.5]], "relaxed_in": "r²SCAN+rVV10", "starting_structure": "a calculated one from the Alexandria database"}, "ground_state": {"method": "r²SCAN+rVV10", "program": "our DFT code", "energy_above_hull_meV_per_atom": 53, "magnetic_order": "none"}, "run_times": {"this_property": ["Our DFT code, r²SCAN+rVV10 single point with Bader charges (8 atoms, 384 k-points): 19 s on 16 vCPUs (AMD EPYC)."]}}